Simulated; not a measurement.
{"formula": "Tl2Ca2O5", "space_group": "Cmc2_1", "property": "spin–orbit splittings at the band edges", "method": {"name": "r²SCAN with spin–orbit coupling", "program": "dft", "known_error": "In our tests on 11 semiconductors with no atom heavier than tellurium, r²SCAN's split-off energies were typically 5% under the measured ones (in Carrier and Wei, arXiv:cond-mat/0403409), while its gaps are usually too narrow, and its spin splittings have had only one test against measurement (Sakano et al., arXiv:1205.3005)."}, "notes": ["The bands, and so the gap, were made self-consistent with spin–orbit coupling, with no atom moved.", "Coordinates of k are in the reciprocal axes of the conventional cell.", "The remaining notes are on the crystal's structure and ground state.", "The gap in r²SCAN is typically 20 to 30% too narrow, by our tests."], "values": {"r²SCAN_gap_without_the_coupling_eV": 1.32, "r²SCAN_gap_with_the_coupling_eV": 1.31, "valence_top_at": "near k = (0.33, 0, 0)", "conduction_bottom_at": "Γ", "valence_spin_splitting_meV": 2, "conduction_spin_splitting_meV": 0, "conduction_spin_splitting_coefficient_α_eV_Å": "under 0.05"}, "structure": {"cell": {"a": 3.365, "b": 11.243, "c": 13.436}, "sites": [["Tl", "4a", 0, 0.0117, 0], ["Tl", "4a", 0, 0.2613, 0.3827], ["Ca", "4a", 0, 0.284, 0.1085], ["Ca", "4a", 0, 0.4701, 0.757], ["O", "4a", 0, 0.0709, 0.6417], ["O", "4a", 0, 0.0905, 0.8539], ["O", "4a", 0, 0.171, 0.2466], ["O", "4a", 0, 0.338, 0.5341], ["O", "4a", 0, 0.3753, 0.9414]], "relaxed_in": "r²SCAN", "starting_structure": "a calculated one from the Materials Project"}, "ground_state": {"method": "r²SCAN", "program": "dft", "energy_above_hull_meV_per_atom": 0, "magnetic_order": "none"}, "notes_on_the_results": {"notes": ["Without the coupling, neither edge is a threefold level that lies clear of the other bands, so no split-off energy is given.", "Spins at the valence edge: the band's two branches lie 1.7 meV apart. The edge is a valley away from the k-points at which time reversal makes them meet, so it has no linear coefficient.", "Spins at the conduction edge: the band's two branches lie within 1 meV of each other. Near Γ they have no splitting that is linear in k, or one with a coefficient under 0.05 eV Å. The fit gives about 0.012, which is too small to be resolved here."]}, "run_times": {"this_property": ["r²SCAN+SOC single point with band energies (18 atoms, 48 k-points, with a search for the band edges over many further k-points): 56 s on 16 vCPUs (Intel Xeon)."]}}